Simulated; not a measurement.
{"formula": "Mn3Al5", "space_group": "I4/mmm", "property": "magnetocrystalline anisotropy and orbital moments", "method": {"name": "r²SCAN with spin–orbit coupling, in the projected form, by second variation, summed by tetrahedra", "program": "dft", "known_error": "On 20 ferromagnetic metals in our tests, given their measured structures and orders, it had the measured easy direction for 16 and the anisotropy constant within a factor of two for 10, but another order can reverse its sign. r²SCAN has no unique form for spins that can tilt. On 60 random magnets with small cells, in the DFT code but with smearing, older PAW data and coarser k-meshes, the spin–orbit part in its multicollinear form, which we trust less, differed from the projected form's by a median of 21%, and had the other sign for 6. In the projected form, second variation came within 10% of self-consistent runs for 56 of the 58 of those that had both."}, "notes": ["The anisotropy field is 2K/M, the magnetic hardness is √(K/μ₀M²), and the bound on the energy product is for a coercivity as large as that field.", "The anisotropy is for 0 K, and includes the dipolar energy. We haven't tested the orbital moments against measurements.", "The remaining notes are on the crystal's structure and ground state.", "A non-collinear magnetic order, of which none was calculated, may be lower.", "r²SCAN can give a metal moments that are too large, or that the real one lacks, and can choose the wrong order.", "r²SCAN's large moments on Mn made several metals' volumes over 5% too large in our tests."], "caution": "The crystal's structure or ground state is in some doubt; see the notes after the results.", "structure": {"cell": {"a": 3.879, "c": 14.979}, "sites": [["Mn", "2a", 0, 0, 0], ["Mn", "4e", 0, 0, 0.2495], ["Al", "2b", 0, 0, 0.5], ["Al", "8g", 0, 0.5, 0.1312]], "relaxed_in": "r²SCAN", "starting_structure": "a calculated one from the Alexandria database"}, "values": {"anisotropy_constant_MJ_per_m3": 0.14, "anisotropy_energy_meV_per_magnetic_atom": 0.033, "easy_axis": "c", "direction_is_clear_of_the_k_point_error": true, "anisotropy_field_T": 1.2, "magnetic_hardness_parameter": 1.45, "bound_on_the_energy_product_kJ_per_m3": 16, "spin_magnetisation_T": 0.29, "orbital_moments_μB": {"spins along c": {"Mn1": 0.017, "Mn2": 0.018}, "spins along a": {"Mn1": 0.016, "Mn2": 0.017}}}, "ground_state": {"method": "r²SCAN", "program": "dft", "energy_above_hull_meV_per_atom": 0, "magnetic_order": "ferrimagnetic"}, "notes_on_the_results": {"notes": ["In the calculated order, spins are parallel out to 2.74 Å, and opposed in all of the Mn1–Mn2 pairs at 3.74 Å and in none of the Mn1–Mn1 pairs at 3.88 Å. An element's sites are numbered as they come in the structure. The real crystal's pattern can be another.", "Spin–orbit coupling is added to the collinear state by second variation. In r²SCAN the spin moments within atomic spheres are Mn1 −3.16, Mn2 2.95, Al1 0.08 μB.", "The easy axis is c. Spins at right angles to it, along a, cost 0.0326 meV per magnetic atom more, so K = 0.139 MJ/m³, to within about 0.006 from the k-points and how they are summed.", "In meV per magnetic atom, the energy along a less that along c is made of +0.137 from spin–orbit coupling in second variation with smearing, +0.003 from removing the smearing and −0.108 from the dipolar fields between the atoms (without a sample's shape). Half the change in each element's spin–orbit energy is Mn +0.135, Al +0.001. That splits what two elements cause together equally between them, and would add up to the first part if second order were exact.", "Orbital moments are means over a site's atoms, projected on orthogonalised (Löwdin) atomic orbitals, in second variation, and positive where parallel to the atom's spin.", "The dipolar part is summed over the spin density of the run without spin–orbit coupling. It leaves out each atom's field on itself, taking an atom to be all the points that lie nearest to it. With touching spheres as the atoms, it would be −0.107 meV per magnetic atom, in place of −0.108.", "In its projected form, r²SCAN sees the spin density only along the direction that is being tested, so a tilt of the spins away from that direction has no exchange field.", "The finest k-mesh has 4,096 points. The directions' energies are summed on it by tetrahedra, which have no smearing but converge more slowly with the k-mesh. The density, the spin and orbital moments and the elements' shares have a Gaussian smearing of 0.1 eV. The PAW data and the cutoff, of 528 eV, are the defaults of the DFT code.", "The remaining notes are on the crystal's structure and ground state.", "Against the structure on which the magnetic orders were first compared, the lowest one's relaxation strains the crystal by up to 2.1% and shifts atoms by up to 0.06 Å."]}, "run_times": {"this_property": ["r²SCAN single point (8 atoms, 512 k-points, spin-polarised): 14 s on 4 vCPUs (Intel Xeon).", "NumPy and SciPy, dipolar sum over the spin density: 3 s on 4 vCPUs (Intel Xeon).", "r²SCAN single point with force-theorem magnetic anisotropy, continued from the converged state, 2 runs (8 atoms, 512 k-points, spin-polarised): 34 s and 1.8 min (4,096-point k-mesh for the non-self-consistent bands) on 4 vCPUs (Intel Xeon).", "Together these used 11 vCPU-minutes."]}}